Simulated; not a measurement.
{"formula": "Y3AlC", "space_group": "Pm-3m", "property": "phonon-limited electrical resistivity", "method": {"name": "An attempt at harmonic phonons and their coupling to the electrons by linear response in r²SCAN, without spin–orbit coupling, and then at the Boltzmann equation, whose result our own script scales to the converged plasma energy", "program": "dft"}, "notes": ["The DFT code relaxed the crystal again in r²SCAN, where its volume is the same. Linear response gave its harmonic phonons and their coupling to the electrons, on a mesh that stands for a supercell 15 Å wide. The electrons' smearing of 0.4 eV, with which the phonons were calculated, can hide a weak charge-density wave. For the sums over the Fermi surface, the phonons and their coupling were interpolated onto a much denser mesh."], "caution": "Some of these results are doubtful; see the notes after them.", "structure": {"cell": {"a": 4.887}, "sites": [["Y", "3c", 0, 0.5, 0.5], ["Al", "1a", 0, 0, 0], ["C", "1b", 0.5, 0.5, 0.5]], "relaxed_in": "r²SCAN", "starting_structure": "a calculated one from the Materials Project"}, "values": {"resistivity_300K_microohm_cm": null}, "ground_state": {"method": "r²SCAN", "program": "dft", "energy_above_hull_meV_per_atom": 0, "magnetic_order": "none"}, "notes_on_the_results": {"notes": ["No value is given. It is a semimetal or a poor metal, with a plasma energy of 0.7 eV in r²SCAN, whose few carriers depend too much on the functional and the mesh.", "The run's numbers follow all the same. They may be far off.", "By the Boltzmann equation, phonons give a perfect crystal 80.5 μΩ cm at 300 K.", "Carriers, in r²SCAN: a plasma energy of 0.72 eV, 0.08 states per eV per atom at the Fermi level, and a root mean square speed of 0.24 × 10⁶ m/s. The density of states is averaged over much less than 0.1 eV, and a mean over that range differs from it.", "Scattering: λ = 0.04, and λ_tr = 0.04 with each collision counted by how much it turns the current. Half of λ_tr comes from phonons under 20.9 meV. The lifetime, by Drude's formula, is 117 fs.", "In μΩ cm, the resistivity is 1207 λ_tr over the square of the plasma energy in eV, times 0.92 for how fully 300 K excites the phonons, and times 0.97 for the rest: the current favours the states that scatter least, and the bands change within kT of the Fermi level. With only the temperature and the phonons' excitation changed, as in Ziman's formula, it rises by 0.387% per K at 300 K, and falls to 10.9 μΩ cm at 77 K, where that formula errs high. Half of the resistivity at 77 K comes from phonons under 13.6 meV.", "The mean free path, weighted by the current, is 29.3 nm. A square wire 8 nm wide along an edge of the cubic cell would have 417 μΩ cm, if its walls scatter every electron diffusely. Wires in other directions may differ: in our two tests on cubic metals, they gave up to 7% more in NiAl, and about twice as much in ReO₃.", "By Drude's formula, the resistivity is scaled from the plasma energy on the Fermi surface's mesh to the converged one. The mean free path isn't scaled, and its change with the mesh isn't given. With an eighth of the points on the mesh for the Fermi surface, the resistivity comes out within 1%, and the wire's differs by under 1%. The density of states on the mesh for the Fermi surface is 5% below the converged one, so λ is probably about as much too low. The figure that is given for the states at the Fermi level is the converged one, and not the mesh's. The phonons' own mesh wasn't refined. The phonons were calculated directly at none of the wavevectors that would double the primitive cell, so an instability there could be missed.", "The remaining notes are on the crystal's structure and ground state.", "The ground state's bands, in r²SCAN, touch or overlap only slightly, and that functional can close a real gap."], "on_the_method": {"known_error": "In our tests it gave 0.35 to 1.6 times the measured resistivities of 37 compounds, and typically 0.85 times. Those runs had passed the checks that this one failed."}}, "run_times": {"this_property": ["r²SCAN single point, 2 runs (5 atoms): 3 s (5×5×5 k-mesh) and 6 s (686 k-points) on 4 vCPUs (Intel Xeon 6975P-C).", "r²SCAN relaxation (5 atoms, 500 k-points, 2 steps): 5 s on 4 vCPUs (Intel Xeon Platinum 8488C).", "r²SCAN DFPT electron–phonon coupling with its ground state, Boltzmann resistivity and Eliashberg equations (5 atoms, 9×9×9 k-mesh, 3×3×3 q-mesh, 20×20×20 fine k- and q-mesh): 9.6 min on 16 vCPUs (AMD EPYC).", "Together these used 2.6 vCPU-hours."]}}